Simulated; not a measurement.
{"formula": "SrLaGa4", "space_group": "P6/mmm", "property": "Bader charges", "method": {"name": "r²SCAN, with Bader's analysis of the density", "program": "our DFT code", "known_error": "In our tests on over 100 crystals, our DFT code's and VASP's mean charges of an element differed by 0.01 e in the median, and by about 0.3 e at most, in perchlorates, where our DFT code's match a calculation with all the electrons."}, "notes": ["A Bader charge is not an oxidation state: in a salt it's usually smaller, and in an alloy it also counts how the atoms share the space.", "Our own script averages the atoms' charges, and gives any maximum of the density on a bond between two like atoms of a non-metal or metalloid to those atoms.", "Electrons between the atoms, as in an electride, count as an atom's unless the density has a maximum there."], "structure": {"cell": {"a": 4.315, "c": 9.22}, "sites": [["Sr", "1a", 0, 0, 0], ["La", "1b", 0, 0, 0.5], ["Ga", "4h", "1/3", "2/3", 0.2634]], "relaxed_in": "r²SCAN", "starting_structure": "a calculated one, made by putting other elements into a structure from the Materials Project or the Crystallography Open Database and relaxing it with the learned potential PET-OMat"}, "values": {"mean_charges_e": {"Sr": 1.39, "La": 1.48, "Ga": -0.72}, "mean_basin_volumes_Å3": {"Sr": 21.1, "La": 23.8, "Ga": 25.9}}, "ground_state": {"method": "r²SCAN", "program": "our DFT code", "energy_above_hull_meV_per_atom": 0, "magnetic_order": "none"}, "run_times": {"this_property": ["Our DFT code, r²SCAN single point with Bader charges (6 atoms, 864 k-points): 16 s on 4 vCPUs (AMD EPYC)."]}}